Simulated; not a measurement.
{"formula": "Ti6PtZn5", "space_group": "Cmmm", "property": "Bader charges", "method": {"name": "r²SCAN, with Bader's analysis of the density", "program": "our DFT code", "known_error": "In our tests on over 100 crystals, our DFT code's and VASP's mean charges of an element differed by 0.01 e in the median, and by about 0.3 e at most, in perchlorates, where our DFT code's match a calculation with all the electrons."}, "notes": ["Sites are numbered by element in the order of the structure's list, and are given only where an element's atoms differ by 0.05 e or more.", "A Bader charge is not an oxidation state: in a salt it's usually smaller, and in an alloy it also counts how the atoms share the space.", "Our own script averages the atoms' charges, and gives any maximum of the density on a bond between two like atoms of a non-metal or metalloid to those atoms.", "Electrons between the atoms, as in an electride, count as an atom's unless the density has a maximum there.", "The values leave out spin–orbit coupling.", "The remaining notes are on the crystal's structure and ground state.", "r²SCAN can give a metal moments that are too large, or that the real one lacks, and can choose the wrong order."], "structure": {"cell": {"a": 3.963, "b": 12.016, "c": 7.753}, "sites": [["Ti", "4k", 0, 0, 0.2462], ["Ti", "8n", 0, 0.3331, 0.2498], ["Pt", "2b", 0.5, 0, 0], ["Zn", "2c", 0.5, 0, 0.5], ["Zn", "4i", 0, 0.1639, 0], ["Zn", "4j", 0, 0.1656, 0.5]], "relaxed_in": "r²SCAN", "starting_structure": "a calculated one from the Alexandria database"}, "values": {"mean_charges_e": {"Ti": 1.09, "Pt": -2.08, "Zn": -0.89}, "charges_of_unlike_sites_e": {"Ti1": 1.14, "Ti2": 1.06, "Zn1": -0.97, "Zn2": -0.74, "Zn3": -1.0}, "mean_basin_volumes_Å3": {"Ti": 11.7, "Pt": 24.5, "Zn": 17.9}}, "ground_state": {"method": "r²SCAN", "program": "our DFT code", "energy_above_hull_meV_per_atom": 35, "magnetic_order": "antiferromagnetic"}, "run_times": {"this_property": ["Our DFT code, r²SCAN single point with Bader charges (12 atoms, 540 k-points, spin-polarised): 63 s on 16 vCPUs (AMD EPYC)."]}}